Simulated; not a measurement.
{"formula": "Na8Ga2O7", "space_group": "P2_1/c", "property": "point defect", "of": {"defect": "Na on Ga's site", "site": ["Ga", "4e", 0.1927, 0.7158, 0.154]}, "method": {"name": "HSE06 supercell at one k-point, with the atoms held where r²SCAN left them after a search in PBEsol, and corrected for its size", "program": "VASP 6.6.1, with our DFT code for the band gap and the permittivities, and pydefect 0.10.1 for the correction"}, "notes": ["The remaining notes are on the crystal's structure and ground state.", "The gap in r²SCAN is typically 20 to 30% too narrow, by our tests."], "caution": "Some of these results are doubtful; see the notes after them.", "structure": {"cell": {"a": 8.611, "b": 10.914, "c": 9.969, "beta": 107.69}, "sites": [["Na", "4e", -0.0002, 0.2321, 0.1277], ["Na", "4e", 0.0687, 0.0281, 0.6434], ["Na", "4e", 0.1596, 0.5039, 0.4828], ["Na", "4e", 0.2132, 0.2502, 0.9294], ["Na", "4e", 0.2435, 0.5539, 0.7904], ["Na", "4e", 0.3824, 0.026, 0.5781], ["Na", "4e", 0.3946, 0.7402, 0.4679], ["Na", "4e", 0.4139, 0.0381, 0.8566], ["Ga", "4e", 0.1927, 0.7158, 0.154], ["Ga", "4e", 0.4068, 0.2026, 0.226], ["O", "4e", 0.0446, 0.6526, 0.6073], ["O", "4e", 0.1729, 0.616, 0.9976], ["O", "4e", 0.1784, 0.6184, 0.3013], ["O", "4e", 0.2503, 0.1757, 0.6834], ["O", "4e", 0.3979, 0.1115, 0.379], ["O", "4e", 0.394, 0.1106, 0.0675], ["O", "4e", 0.3971, 0.7021, 0.7175]], "relaxed_in": "r²SCAN", "starting_structure": "a measured one from the Crystallography Open Database"}, "values": {"stable_charges": null, "transition_levels": null}, "ground_state": {"method": "r²SCAN", "program": "our DFT code", "energy_above_hull_meV_per_atom": 0, "magnetic_order": "none"}, "notes_on_the_results": {"notes": ["Charges from +2 to −2 were calculated, in a supercell of 68 atoms whose images lie 8.6 Å apart. There, at one mean-value k-point, away from Γ, VASP relaxed 20 defect structures with PBEsol, and then, with r²SCAN, the best at each charge that the defect held. A relaxation stops, often at its first step in the second functional, once it is predicted to gain under 4 meV more in the first or 8 meV in the second, and that gain is counted. One that runs out of steps may have up to 50 meV left. The size correction (after Kumagai and Oba) uses a static permittivity of 7.4 to 9.9 by axis. Of two sites it is on the one that is lowest at a charge of −2, by 1.13 eV in PBEsol. Its other charges were started only there, and on another site its levels may differ.", "VASP then ran HSE06 on five of the defect's structures and on the perfect cell, with the atoms held. Those are the states that were stable in r²SCAN or might become so, and the hybrid hasn't tested any other charge. The valence-band top is the perfect cell's highest level, moved by r²SCAN's step from its k-point to the true top, and the gap of 4.0 eV is HSE06's by our DFT code.", "Its levels in HSE06 aren't settled, since not every run finished soundly.", "Counting from the valence-band top, the study from r²SCAN's energies, in the same gap, has (+2/+1) at 0.47 eV; (+1/0) at 1.02 eV; (0/−1) at 1.40 eV; (−1/−2) at 2.35 eV. Not all of that study's levels are settled.", "These further numbers aren't settled. By HSE06's own states, at +2, 0, −1 and −2, (+2/0) lies 0.56 eV above the valence-band top, (0/−1) lies 1.84 eV above the valence-band top and (−1/−2) lies 1.77 eV below the conduction-band bottom."], "on_the_method": {"known_error": "This sort of defect wasn't checked systematically, but donors' levels deeper than 0.1 eV were 0.3 eV from measured ones on average, and anion vacancies' 0.5 eV."}}, "run_times": {"this_property": ["Our DFT code, r²SCAN single point (68 atoms, 12 k-points): 8 s on 16 vCPUs (AMD EPYC).", "Our DFT code, HSE06 single point with band energies (68 atoms, 12 k-points, bands at 1 k-point): 4.1 min on 32 vCPUs (AMD EPYC).", "Our DFT code, r²SCAN single point with band energies (68 atoms, 24 k-points, bands at 4 k-points): 17 s on 16 vCPUs (AMD EPYC).", "Our DFT code, r²SCAN DFPT Γ-point phonons, permittivity and Born charges with their ground state (68 atoms, 12 k-points, further k-points of its own for the field's response): 6.3 min on 16 vCPUs (AMD EPYC).", "pydefect, finite-size charge corrections, 22 runs: 1 to 4 s each on 4 vCPUs (AMD EPYC), summing to 44 s.", "Its runs, timed or not, include those on the perfect crystal, and the semilocal search for the defect's structures."]}}